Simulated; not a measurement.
{"material": "amorphous Al₂Si₂O₇ on GaN", "family": "amorphous insulators on GaN and silicon carbide", "design": {"channel": "GaN", "host": "Si", "guest": "Al", "share": 0.5, "nitrogen": 0}, "what": "one periodic stack of amorphous Al₂Si₂O₇ and GaN(0001), with two interfaces", "formula": "Al22Ga120H18N120O86Si22", "method": "Quenched from the melt with the learned potential PET-MAD, and partly relaxed in r²SCAN with the channel's inner planes held. The barriers use this stack's line-up, HSE06 edges for the channel, and dielectric-dependent PBE0 edges for the vibrating glass. The channel is two mirrored halves, whose backs are capped with hydrogen and face each other across a gap.", "check_against_measurements": {"summary": "Barriers for holes were compared with 18 photoemission values from three groups, mostly of simple oxides on GaN. A change of insulator within one group's values was 0.63 eV off, against 1.03 eV for predicting no change, but among the metal oxides alone it was hardly better than predicting no change. Barriers for electrons failed the same check (1.6 eV off, no better than no change), and oxynitrides, the interface's own dipole and the other properties are unchecked.", "properties": {"barrier for holes": {"bar": "missed, with an error in a change of 0.63 eV, where 0.5 was allowed and predicting no change gives 1.03", "least_change_taken_as_resolved": "0.65 eV"}}, "failed": {"barrier for electrons": "an error in a change of 1.63 eV, against a bar of 0.50 and 1.60 for predicting no change"}}, "known_limit": "Against 12 measured cases on GaN and SiC, ten of this method's conduction edges were within about 0.8 eV, as often high as low. MgO's was about 3 eV too low, and that of an oxide of Al and Ti 1.5 eV too high. So a change in the barrier for electrons between insulators was no better than predicting none.", "caveats": ["By our own rule, a cell is partly crystallised if its cations' strongest Bragg peak is over half a perfect crystal's. Glassy ones have 0.15 to 0.4 of it, and some lie between.", "The hybrid's gaps of these glasses can miss those of real films by about 2 eV either way. Silica's is 9.9 eV against a measured 8.9 (Afanas'ev and Stesmans, 2000), and MgO's barriers on GaN are 2.3 eV for holes and 0.1 for electrons, against a measured 1.2 and 2.8 (Supardan and colleagues, 2019)."], "against_photoemission": "This very pair wasn't compared. In the check's Al₂O₃ on GaN, the insulator's conduction edge over the channel's valence edge is 0.13 eV above the median of 3 series of measurements (whose values span 0.8 eV), and the barrier for holes is within 0.1 eV of the median of 2 series of measurements (whose values span 0.8 eV). In the check's Al₀.₆₄Ti₀.₃₆O₁.₆₈ on GaN, the insulator's conduction edge over the channel's valence edge is 1.55 eV above one group's measured value, and the barrier for holes is 0.66 eV above one group's measured value. In the check's SiO₂ on GaN, the barrier for holes is within 0.1 eV of the median of 2 series of measurements (whose values span 1.2 eV). This design may miss by another amount.", "quench_ps": 13.8, "partly_crystallised": false, "strongest_bragg_peak_of_the_cations": 0.157, "barriers_ev": {"electrons": 2.921, "holes": 2.48}, "r2scan_gap_at_one_k_point_ev": 1.526, "largest_force_left_ev_angstrom": 0.035, "structure_from_learned_potential": {"lattice_angstrom": [[9.567, 5.524, 0.0], [-9.567, 5.524, 0.0], [0.0, 0.0, 48.105]], "sites_fractional": [["Ga", 0.998, 0.498, 0.5845], ["Ga", 0.1656, 0.839, 0.5836], ["Ga", 0.001, 0.9972, 0.5812], ["Ga", 0.1603, 0.327, 0.5833], ["Ga", 0.3287, 0.6643, 0.5761], ["Ga", 0.3366, 0.1689, 0.5843], ["Ga", 0.496, 0.5007, 0.583], ["Ga", 0.6665, 0.8278, 0.5811], ["Ga", 0.5024, 0.9955, 0.585], ["Ga", 0.6751, 0.3333, 0.5866], ["Ga", 0.8342, 0.6666, 0.5789], ["Ga", 0.8343, 0.1634, 0.5806], ["N", 0.1649, 0.6709, 0.5702], ["N", 0.3403, 0.0035, 0.5709], ["N", 0.1694, 0.1666, 0.5691], ["N", 0.3268, 0.4952, 0.5696], ["N", 0.4982, 0.829, 0.569], ["N", 0.5052, 0.3359, 0.5729], ["N", 0.6618, 0.6586, 0.5679], ["N", 0.833, 0.9945, 0.5688], ["N", 0.665, 0.1637, 0.5704], ["N", 0.8345, 0.4984, 0.5687], ["N", 0.0038, 0.8367, 0.5676], ["N", 0.0003, 0.3331, 0.5694], ["Ga", 0.1639, 0.6672, 0.5289], ["Ga", 0.3349, 0.0008, 0.5301], ["Ga", 0.1673, 0.1666, 0.529], ["Ga", 0.3324, 0.4977, 0.5284], ["Ga", 0.5012, 0.8349, 0.5283], ["Ga", 0.5018, 0.3335, 0.5304], ["Ga", 0.666, 0.6652, 0.5282], ["Ga", 0.8338, 0.9994, 0.5285], ["Ga", 0.6658, 0.1669, 0.5299], ["Ga", 0.833, 0.4985, 0.5291], ["Ga", 0.0011, 0.8344, 0.5281], ["Ga", 0.0004, 0.334, 0.5292], ["N", 0.0, 0.5, 0.516], ["N", 0.1667, 0.8333, 0.516], ["N", 0.0, 0.0, 0.516], ["N", 0.1667, 0.3333, 0.516], ["N", 0.3333, 0.6667, 0.516], ["N", 0.3333, 0.1667, 0.516], ["N", 0.5, 0.5, 0.516], ["N", 0.6667, 0.8333, 0.516], ["N", 0.5, 0.0, 0.516], ["N", 0.6667, 0.3333, 0.516], ["N", 0.8333, 0.6667, 0.516], ["N", 0.8333, 0.1667, 0.516], ["Ga", 0.0, 0.5, 0.4753], ["Ga", 0.1667, 0.8333, 0.4753], ["Ga", 0.0, 0.0, 0.4753], ["Ga", 0.1667, 0.3333, 0.4753], ["Ga", 0.3333, 0.6667, 0.4753], ["Ga", 0.3333, 0.1667, 0.4753], ["Ga", 0.5, 0.5, 0.4753], ["Ga", 0.6667, 0.8333, 0.4753], ["Ga", 0.5, 0.0, 0.4753], ["Ga", 0.6667, 0.3333, 0.4753], ["Ga", 0.8333, 0.6667, 0.4753], ["Ga", 0.8333, 0.1667, 0.4753], ["N", 0.1667, 0.6667, 0.462], ["N", 0.3333, 1.0, 0.462], ["N", 0.1667, 0.1667, 0.462], ["N", 0.3333, 0.5, 0.462], ["N", 0.5, 0.8333, 0.462], ["N", 0.5, 0.3333, 0.462], ["N", 0.6667, 0.6667, 0.462], ["N", 0.8333, 1.0, 0.462], ["N", 0.6667, 0.1667, 0.462], ["N", 0.8333, 0.5, 0.462], ["N", 0.0, 0.8333, 0.462], ["N", 1.0, 0.3333, 0.462], ["Ga", 0.1667, 0.6667, 0.4213], ["Ga", 0.3333, 1.0, 0.4213], ["Ga", 0.1667, 0.1667, 0.4213], ["Ga", 0.3333, 0.5, 0.4213], ["Ga", 0.5, 0.8333, 0.4213], ["Ga", 0.5, 0.3333, 0.4213], ["Ga", 0.6667, 0.6667, 0.4213], ["Ga", 0.8333, 1.0, 0.4213], ["Ga", 0.6667, 0.1667, 0.4213], ["Ga", 0.8333, 0.5, 0.4213], ["Ga", 0.0, 0.8333, 0.4213], ["Ga", 1.0, 0.3333, 0.4213], ["N", 0.0, 0.5, 0.408], ["N", 0.1667, 0.8333, 0.408], ["N", 0.0, 0.0, 0.408], ["N", 0.1667, 0.3333, 0.408], ["N", 0.3333, 0.6667, 0.408], ["N", 0.3333, 0.1667, 0.408], ["N", 0.5, 0.5, 0.408], ["N", 0.6667, 0.8333, 0.408], ["N", 0.5, 0.0, 0.408], ["N", 0.6667, 0.3333, 0.408], ["N", 0.8333, 0.6667, 0.408], ["N", 0.8333, 0.1667, 0.408], ["Ga", 0.0, 0.5, 0.3673], ["Ga", 0.1667, 0.8333, 0.3673], ["Ga", 0.0, 0.0, 0.3673], ["Ga", 0.1667, 0.3333, 0.3673], ["Ga", 0.3333, 0.6667, 0.3673], ["Ga", 0.3333, 0.1667, 0.3673], ["Ga", 0.5, 0.5, 0.3673], ["Ga", 0.6667, 0.8333, 0.3673], ["Ga", 0.5, 0.0, 0.3673], ["Ga", 0.6667, 0.3333, 0.3673], ["Ga", 0.8333, 0.6667, 0.3673], ["Ga", 0.8333, 0.1667, 0.3673], ["N", 0.1667, 0.6667, 0.354], ["N", 0.3333, 1.0, 0.354], ["N", 0.1667, 0.1667, 0.354], ["N", 0.3333, 0.5, 0.354], ["N", 0.5, 0.8333, 0.354], ["N", 0.5, 0.3333, 0.354], ["N", 0.6667, 0.6667, 0.354], ["N", 0.8333, 1.0, 0.354], ["N", 0.6667, 0.1667, 0.354], ["N", 0.8333, 0.5, 0.354], ["N", 0.0, 0.8333, 0.354], ["N", 1.0, 0.3333, 0.354], ["H", 0.3333, 1.0, 0.3328], ["H", 0.1667, 0.1667, 0.3328], ["H", 0.3333, 0.5, 0.3328], ["H", 0.5, 0.8333, 0.3328], ["H", 0.6667, 0.6667, 0.3328], ["H", 0.6667, 0.1667, 0.3328], ["H", 0.8333, 0.5, 0.3328], ["H", 0.0, 0.8333, 0.3328], ["H", 1.0, 0.3333, 0.3328], ["Ga", 0.0055, 0.5009, 0.999], ["Ga", 0.164, 0.8314, 0.9997], ["Ga", 0.0035, 0.0057, 0.001], ["Ga", 0.1716, 0.3285, 0.9983], ["Ga", 0.3345, 0.664, 0.9994], ["Ga", 0.3511, 0.1603, 0.9977], ["Ga", 0.5064, 0.5008, 0.9986], ["Ga", 0.6597, 0.8467, 0.0015], ["Ga", 0.5023, 0.9946, 0.9987], ["Ga", 0.6682, 0.3218, 0.9983], ["Ga", 0.8312, 0.6715, 0.0012], ["Ga", 0.8261, 0.177, 0.0007], ["N", 0.1678, 0.6655, 0.0127], ["N", 0.3341, 0.9914, 0.0132], ["N", 0.1787, 0.1641, 0.0123], ["N", 0.3356, 0.4955, 0.0118], ["N", 0.491, 0.8281, 0.016], ["N", 0.5066, 0.334, 0.0124], ["N", 0.6652, 0.6765, 0.0128], ["N", 0.8345, 0.0089, 0.0118], ["N", 0.6567, 0.1569, 0.0157], ["N", 0.833, 0.5011, 0.0114], ["N", 0.9971, 0.8359, 0.0142], ["N", 0.0039, 0.3311, 0.013], ["Ga", 0.1673, 0.6668, 0.0534], ["Ga", 0.334, 0.999, 0.0535], ["Ga", 0.1696, 0.1669, 0.0532], ["Ga", 0.3338, 0.4995, 0.053], ["Ga", 0.4982, 0.8331, 0.0551], ["Ga", 0.5008, 0.333, 0.0531], ["Ga", 0.6658, 0.6678, 0.0537], ["Ga", 0.8335, 0.0014, 0.0537], ["Ga", 0.6645, 0.1649, 0.0549], ["Ga", 0.8331, 0.4995, 0.053], ["Ga", 0.0001, 0.8338, 0.0542], ["Ga", 0.0011, 0.3331, 0.0535], ["N", 0.0, 0.5, 0.0673], ["N", 0.1667, 0.8333, 0.0673], ["N", 0.0, 0.0, 0.0673], ["N", 0.1667, 0.3333, 0.0673], ["N", 0.3333, 0.6667, 0.0673], ["N", 0.3333, 0.1667, 0.0673], ["N", 0.5, 0.5, 0.0673], ["N", 0.6667, 0.8333, 0.0673], ["N", 0.5, 0.0, 0.0673], ["N", 0.6667, 0.3333, 0.0673], ["N", 0.8333, 0.6667, 0.0673], ["N", 0.8333, 0.1667, 0.0673], ["Ga", 0.0, 0.5, 0.108], ["Ga", 0.1667, 0.8333, 0.108], ["Ga", 0.0, 0.0, 0.108], ["Ga", 0.1667, 0.3333, 0.108], ["Ga", 0.3333, 0.6667, 0.108], ["Ga", 0.3333, 0.1667, 0.108], ["Ga", 0.5, 0.5, 0.108], ["Ga", 0.6667, 0.8333, 0.108], ["Ga", 0.5, 0.0, 0.108], ["Ga", 0.6667, 0.3333, 0.108], ["Ga", 0.8333, 0.6667, 0.108], ["Ga", 0.8333, 0.1667, 0.108], ["N", 0.1667, 0.6667, 0.1213], ["N", 0.3333, 1.0, 0.1213], ["N", 0.1667, 0.1667, 0.1213], ["N", 0.3333, 0.5, 0.1213], ["N", 0.5, 0.8333, 0.1213], ["N", 0.5, 0.3333, 0.1213], ["N", 0.6667, 0.6667, 0.1213], ["N", 0.8333, 1.0, 0.1213], ["N", 0.6667, 0.1667, 0.1213], ["N", 0.8333, 0.5, 0.1213], ["N", 0.0, 0.8333, 0.1213], ["N", 1.0, 0.3333, 0.1213], ["Ga", 0.1667, 0.6667, 0.162], ["Ga", 0.3333, 1.0, 0.162], ["Ga", 0.1667, 0.1667, 0.162], ["Ga", 0.3333, 0.5, 0.162], ["Ga", 0.5, 0.8333, 0.162], ["Ga", 0.5, 0.3333, 0.162], ["Ga", 0.6667, 0.6667, 0.162], ["Ga", 0.8333, 1.0, 0.162], ["Ga", 0.6667, 0.1667, 0.162], ["Ga", 0.8333, 0.5, 0.162], ["Ga", 0.0, 0.8333, 0.162], ["Ga", 1.0, 0.3333, 0.162], ["N", 0.0, 0.5, 0.1753], ["N", 0.1667, 0.8333, 0.1753], ["N", 0.0, 0.0, 0.1753], ["N", 0.1667, 0.3333, 0.1753], ["N", 0.3333, 0.6667, 0.1753], ["N", 0.3333, 0.1667, 0.1753], ["N", 0.5, 0.5, 0.1753], ["N", 0.6667, 0.8333, 0.1753], ["N", 0.5, 0.0, 0.1753], ["N", 0.6667, 0.3333, 0.1753], ["N", 0.8333, 0.6667, 0.1753], ["N", 0.8333, 0.1667, 0.1753], ["Ga", 0.0, 0.5, 0.216], ["Ga", 0.1667, 0.8333, 0.216], ["Ga", 0.0, 0.0, 0.216], ["Ga", 0.1667, 0.3333, 0.216], ["Ga", 0.3333, 0.6667, 0.216], ["Ga", 0.3333, 0.1667, 0.216], ["Ga", 0.5, 0.5, 0.216], ["Ga", 0.6667, 0.8333, 0.216], ["Ga", 0.5, 0.0, 0.216], ["Ga", 0.6667, 0.3333, 0.216], ["Ga", 0.8333, 0.6667, 0.216], ["Ga", 0.8333, 0.1667, 0.216], ["N", 0.1667, 0.6667, 0.2293], ["N", 0.3333, 1.0, 0.2293], ["N", 0.1667, 0.1667, 0.2293], ["N", 0.3333, 0.5, 0.2293], ["N", 0.5, 0.8333, 0.2293], ["N", 0.5, 0.3333, 0.2293], ["N", 0.6667, 0.6667, 0.2293], ["N", 0.8333, 1.0, 0.2293], ["N", 0.6667, 0.1667, 0.2293], ["N", 0.8333, 0.5, 0.2293], ["N", 0.0, 0.8333, 0.2293], ["N", 1.0, 0.3333, 0.2293], ["H", 0.3333, 1.0, 0.2505], ["H", 0.1667, 0.1667, 0.2505], ["H", 0.3333, 0.5, 0.2505], ["H", 0.5, 0.8333, 0.2505], ["H", 0.6667, 0.6667, 0.2505], ["H", 0.6667, 0.1667, 0.2505], ["H", 0.8333, 0.5, 0.2505], ["H", 0.0, 0.8333, 0.2505], ["H", 1.0, 0.3333, 0.2505], ["O", 0.5198, 0.7274, 0.6596], ["O", 0.5748, 0.505, 0.9633], ["O", 0.5193, 0.9846, 0.7214], ["Al", 0.2081, 0.7268, 0.7193], ["O", 0.0061, 0.7449, 0.749], ["O", 0.9434, 0.0978, 0.6712], ["O", 0.2352, 0.4263, 0.667], ["O", 0.0918, 0.4042, 0.8131], ["Si", 0.0473, 0.1712, 0.9444], ["O", 0.3171, 0.427, 0.7191], ["O", 0.9484, 0.6682, 0.8682], ["O", 0.6317, 0.2054, 0.7638], ["Al", 0.0025, 0.8536, 0.9492], ["O", 0.9259, 0.2137, 0.9437], ["Si", 0.8339, 0.6651, 0.6458], ["Si", 0.1192, 0.384, 0.7812], ["O", 0.8941, 0.5642, 0.6557], ["O", 0.6295, 0.7485, 0.9404], ["O", 0.7744, 0.6225, 0.7066], ["O", 0.8425, 0.3879, 0.921], ["O", 0.4574, 0.8794, 0.8629], ["O", 0.7299, 0.5936, 0.917], ["O", 0.2998, 0.1792, 0.623], ["O", 0.1823, 0.1214, 0.8195], ["O", 0.4623, 0.1489, 0.9673], ["Si", 0.697, 0.8391, 0.7374], ["O", 0.2456, 0.1517, 0.7156], ["Al", 0.5403, 0.8947, 0.6539], ["O", 0.4754, 0.8441, 0.9182], ["O", 0.8983, 0.74, 0.7977], ["O", 0.8357, 0.7212, 0.9626], ["Al", 0.5423, 0.2313, 0.8788], ["O", 0.0214, 0.8763, 0.9136], ["O", 0.6021, 0.9332, 0.9689], ["O", 0.0454, 0.634, 0.7052], ["O", 0.7591, 0.9025, 0.7076], ["O", 0.399, 0.8783, 0.6724], ["Si", 0.206, 0.4505, 0.6977], ["Al", 0.3725, 0.5935, 0.7386], ["O", 0.0159, 0.9018, 0.707], ["Al", 0.2602, 0.0659, 0.8435], ["O", 0.5519, 0.3807, 0.7267], ["O", 0.2759, 0.6134, 0.7095], ["Al", 0.842, 0.1776, 0.6847], ["O", 0.2761, 0.1034, 0.9216], ["Si", 0.0728, 0.5358, 0.8235], ["O", 0.84, 0.1355, 0.6184], ["Si", 0.5156, 0.7995, 0.9469], ["O", 0.412, 0.3353, 0.67], ["Al", 0.1118, 0.8187, 0.8736], ["O", 0.7723, 0.2737, 0.9714], ["O", 0.0816, 0.9876, 0.7729], ["Si", 0.9187, 0.4481, 0.6402], ["O", 0.2565, 0.9107, 0.7091], ["Al", 0.9234, 0.3673, 0.73], ["O", 0.1743, 0.026, 0.6666], ["O", 0.8848, 0.8105, 0.6611], ["Si", 0.2691, 0.6927, 0.7822], ["Al", 0.9873, 0.1525, 0.6356], ["O", 0.6815, 0.0641, 0.6659], ["O", 0.6712, 0.5023, 0.7805], ["Si", 0.7305, 0.6286, 0.8035], ["O", 0.9974, 0.015, 0.9607], ["Al", 0.3236, 0.8023, 0.8387], ["Si", 0.6823, 0.6367, 0.9448], ["Si", 0.9626, 0.8271, 0.7696], ["O", 0.069, 0.14, 0.9123], ["Al", 0.5256, 0.2655, 0.6622], ["O", 0.8024, 0.3519, 0.6152], ["O", 0.4909, 0.0717, 0.9007], ["Si", 0.1721, 0.0226, 0.6334], ["Al", 0.6555, 0.369, 0.7596], ["O", 0.1393, 0.8471, 0.9636], ["Al", 0.9509, 0.7123, 0.715], ["O", 0.0268, 0.4819, 0.9619], ["O", 0.028, 0.0222, 0.6212], ["O", 0.9108, 0.4782, 0.8312], ["O", 0.8816, 0.695, 0.6143], ["O", 0.9123, 0.0369, 0.8016], ["Al", 0.76, 0.8998, 0.7895], ["O", 0.7979, 0.1905, 0.7198], ["O", 0.2744, 0.5376, 0.7717], ["Si", 0.4127, 0.8991, 0.8939], ["O", 0.6625, 0.7303, 0.8019], ["O", 0.3808, 0.6796, 0.9626], ["Al", 0.3083, 0.3607, 0.6433], ["O", 0.0422, 0.3641, 0.7051], ["O", 0.1411, 0.0056, 0.8725], ["O", 0.8884, 0.3147, 0.6596], ["O", 0.6783, 0.3714, 0.6808], ["O", 0.4448, 0.1315, 0.6867], ["Si", 0.1829, 0.0069, 0.7002], ["Al", 0.6968, 0.1615, 0.6339], ["Si", 0.8313, 0.5339, 0.852], ["O", 0.8202, 0.8345, 0.7569], ["O", 0.7255, 0.5644, 0.8337], ["O", 0.2956, 0.7536, 0.7511], ["O", 0.7977, 0.4297, 0.7324], ["Al", 0.3857, 0.3153, 0.7081], ["O", 0.1874, 0.6301, 0.8457], ["Al", 0.7298, 0.4419, 0.9097], ["O", 0.1367, 0.249, 0.7776], ["Si", 0.5727, 0.6537, 0.6383], ["O", 0.558, 0.9784, 0.6202], ["O", 0.2214, 0.8875, 0.8402], ["Si", 0.4267, 0.9868, 0.6967], ["Si", 0.1323, 0.0379, 0.9053], ["O", 0.6626, 0.5816, 0.6482], ["O", 0.4301, 0.1849, 0.852], ["O", 0.7213, 0.4016, 0.8725], ["O", 0.2452, 0.8295, 0.8948], ["Si", 0.7029, 0.4558, 0.7085], ["O", 0.1779, 0.2901, 0.9612], ["O", 0.6876, 0.9547, 0.7596], ["Si", 0.0788, 0.1009, 0.7951], ["O", 0.5534, 0.3082, 0.9124], ["O", 0.1847, 0.8989, 0.6197], ["Al", 0.4433, 0.1524, 0.9311], ["O", 0.4418, 0.509, 0.6219], ["Si", 0.8982, 0.3468, 0.9478], ["Al", 0.8936, 0.9266, 0.6855], ["O", 0.112, 0.6275, 0.7939], ["O", 0.1459, 0.2976, 0.622], ["O", 0.6596, 0.7775, 0.6166], ["O", 0.5495, 0.6988, 0.7376], ["O", 0.0048, 0.3829, 0.7608], ["O", 0.3812, 0.7904, 0.8043], ["O", 0.5657, 0.2156, 0.6309], ["Al", 0.6539, 0.0894, 0.7438], ["O", 0.0578, 0.523, 0.6211]]}, "structure_after_r2scan": {"lattice_angstrom": [[9.567, 5.524, 0.0], [-9.567, 5.524, 0.0], [0.0, 0.0, 48.105]], "sites_fractional": [["Ga", 0.0004, 0.5008, 0.5845], ["Ga", 0.1661, 0.8386, 0.5842], ["Ga", 0.001, 0.9988, 0.5816], ["Ga", 0.1623, 0.3273, 0.5845], ["Ga", 0.3316, 0.6659, 0.5768], ["Ga", 0.3366, 0.1669, 0.5846], ["Ga", 0.4964, 0.5022, 0.5839], ["Ga", 0.6679, 0.83, 0.5819], ["Ga", 0.5057, 0.9985, 0.586], ["Ga", 0.6788, 0.3392, 0.5839], ["Ga", 0.834, 0.6676, 0.5794], ["Ga", 0.834, 0.1655, 0.5822], ["N", 0.1669, 0.6712, 0.5706], ["N", 0.3408, 0.002, 0.5712], ["N", 0.1696, 0.1676, 0.5694], ["N", 0.3276, 0.4953, 0.5701], ["N", 0.5003, 0.8311, 0.5695], ["N", 0.5049, 0.337, 0.573], ["N", 0.6615, 0.6598, 0.5683], ["N", 0.8336, 0.9974, 0.5694], ["N", 0.6668, 0.1662, 0.5702], ["N", 0.839, 0.5022, 0.5682], ["N", 0.0029, 0.8368, 0.5682], ["N", 0.0022, 0.3346, 0.5702], ["Ga", 0.1643, 0.6674, 0.5291], ["Ga", 0.3351, 0.0006, 0.5303], ["Ga", 0.1672, 0.167, 0.5293], ["Ga", 0.3322, 0.4974, 0.5287], ["Ga", 0.5014, 0.8352, 0.5287], ["Ga", 0.5011, 0.3337, 0.5304], ["Ga", 0.6658, 0.6654, 0.5285], ["Ga", 0.8339, 0.9999, 0.529], ["Ga", 0.6663, 0.1665, 0.5298], ["Ga", 0.834, 0.4996, 0.5287], ["Ga", 0.0009, 0.8344, 0.5285], ["Ga", 0.0006, 0.3339, 0.5297], ["N", 0.0, 0.5, 0.516], ["N", 0.1667, 0.8333, 0.516], ["N", 0.0, 0.0, 0.516], ["N", 0.1667, 0.3333, 0.516], ["N", 0.3333, 0.6667, 0.516], ["N", 0.3333, 0.1667, 0.516], ["N", 0.5, 0.5, 0.516], ["N", 0.6667, 0.8333, 0.516], ["N", 0.5, 0.0, 0.516], ["N", 0.6667, 0.3333, 0.516], ["N", 0.8333, 0.6667, 0.516], ["N", 0.8333, 0.1667, 0.516], ["Ga", 0.0, 0.5, 0.4753], ["Ga", 0.1667, 0.8333, 0.4753], ["Ga", 0.0, 0.0, 0.4753], ["Ga", 0.1667, 0.3333, 0.4753], ["Ga", 0.3333, 0.6667, 0.4753], ["Ga", 0.3333, 0.1667, 0.4753], ["Ga", 0.5, 0.5, 0.4753], ["Ga", 0.6667, 0.8333, 0.4753], ["Ga", 0.5, 0.0, 0.4753], ["Ga", 0.6667, 0.3333, 0.4753], ["Ga", 0.8333, 0.6667, 0.4753], ["Ga", 0.8333, 0.1667, 0.4753], ["N", 0.1667, 0.6667, 0.462], ["N", 0.3333, 1.0, 0.462], ["N", 0.1667, 0.1667, 0.462], ["N", 0.3333, 0.5, 0.462], ["N", 0.5, 0.8333, 0.462], ["N", 0.5, 0.3333, 0.462], ["N", 0.6667, 0.6667, 0.462], ["N", 0.8333, 1.0, 0.462], ["N", 0.6667, 0.1667, 0.462], ["N", 0.8333, 0.5, 0.462], ["N", 0.0, 0.8333, 0.462], ["N", 1.0, 0.3333, 0.462], ["Ga", 0.1667, 0.6667, 0.4213], ["Ga", 0.3333, 1.0, 0.4213], ["Ga", 0.1667, 0.1667, 0.4213], ["Ga", 0.3333, 0.5, 0.4213], ["Ga", 0.5, 0.8333, 0.4213], ["Ga", 0.5, 0.3333, 0.4213], ["Ga", 0.6667, 0.6667, 0.4213], ["Ga", 0.8333, 1.0, 0.4213], ["Ga", 0.6667, 0.1667, 0.4213], ["Ga", 0.8333, 0.5, 0.4213], ["Ga", 0.0, 0.8333, 0.4213], ["Ga", 1.0, 0.3333, 0.4213], ["N", 0.0, 0.5, 0.408], ["N", 0.1667, 0.8333, 0.408], ["N", 0.0, 0.0, 0.408], ["N", 0.1667, 0.3333, 0.408], ["N", 0.3333, 0.6667, 0.408], ["N", 0.3333, 0.1667, 0.408], ["N", 0.5, 0.5, 0.408], ["N", 0.6667, 0.8333, 0.408], ["N", 0.5, 0.0, 0.408], ["N", 0.6667, 0.3333, 0.408], ["N", 0.8333, 0.6667, 0.408], ["N", 0.8333, 0.1667, 0.408], ["Ga", 0.0, 0.5, 0.3673], ["Ga", 0.1667, 0.8333, 0.3673], ["Ga", 0.0, 0.0, 0.3673], ["Ga", 0.1667, 0.3333, 0.3673], ["Ga", 0.3333, 0.6667, 0.3673], ["Ga", 0.3333, 0.1667, 0.3673], ["Ga", 0.5, 0.5, 0.3673], ["Ga", 0.6667, 0.8333, 0.3673], ["Ga", 0.5, 0.0, 0.3673], ["Ga", 0.6667, 0.3333, 0.3673], ["Ga", 0.8333, 0.6667, 0.3673], ["Ga", 0.8333, 0.1667, 0.3673], ["N", 0.1667, 0.6667, 0.354], ["N", 0.3333, 1.0, 0.354], ["N", 0.1667, 0.1667, 0.354], ["N", 0.3333, 0.5, 0.354], ["N", 0.5, 0.8333, 0.354], ["N", 0.5, 0.3333, 0.354], ["N", 0.6667, 0.6667, 0.354], ["N", 0.8333, 1.0, 0.354], ["N", 0.6667, 0.1667, 0.354], ["N", 0.8333, 0.5, 0.354], ["N", 0.0, 0.8333, 0.354], ["N", 1.0, 0.3333, 0.354], ["H", 0.3333, 1.0, 0.3328], ["H", 0.1667, 0.1667, 0.3328], ["H", 0.3333, 0.5, 0.3328], ["H", 0.5, 0.8333, 0.3328], ["H", 0.6667, 0.6667, 0.3328], ["H", 0.6667, 0.1667, 0.3328], ["H", 0.8333, 0.5, 0.3328], ["H", 0.0, 0.8333, 0.3328], ["H", 1.0, 0.3333, 0.3328], ["Ga", 0.0026, 0.5032, 0.9993], ["Ga", 0.163, 0.8347, 0.9997], ["Ga", 0.0018, 0.0078, 0.0011], ["Ga", 0.1689, 0.3303, 0.9988], ["Ga", 0.333, 0.6655, 0.0001], ["Ga", 0.3486, 0.1639, 0.9978], ["Ga", 0.5053, 0.5033, 0.9993], ["Ga", 0.6595, 0.8476, 0.0022], ["Ga", 0.5019, 0.9935, 0.0003], ["Ga", 0.6644, 0.3243, 0.9992], ["Ga", 0.8306, 0.6741, 0.0015], ["Ga", 0.8231, 0.1791, 0.0005], ["N", 0.1665, 0.6682, 0.0127], ["N", 0.3344, 0.9943, 0.0131], ["N", 0.1767, 0.166, 0.0124], ["N", 0.3337, 0.497, 0.012], ["N", 0.4909, 0.8273, 0.0168], ["N", 0.5047, 0.3371, 0.013], ["N", 0.6651, 0.6783, 0.0133], ["N", 0.8333, 0.0113, 0.012], ["N", 0.655, 0.1589, 0.0163], ["N", 0.8315, 0.5039, 0.0118], ["N", 0.9963, 0.8386, 0.0143], ["N", 0.0014, 0.3333, 0.0129], ["Ga", 0.1671, 0.6673, 0.0533], ["Ga", 0.334, 0.9994, 0.0534], ["Ga", 0.1694, 0.1671, 0.0532], ["Ga", 0.3335, 0.4996, 0.0531], ["Ga", 0.4983, 0.8329, 0.0556], ["Ga", 0.5006, 0.3334, 0.0534], ["Ga", 0.6659, 0.668, 0.0539], ["Ga", 0.8335, 0.0019, 0.0537], ["Ga", 0.6646, 0.1654, 0.0552], ["Ga", 0.833, 0.5001, 0.0531], ["Ga", 1.0, 0.8341, 0.0543], ["Ga", 0.0007, 0.3334, 0.0535], ["N", 0.0, 0.5, 0.0673], ["N", 0.1667, 0.8333, 0.0673], ["N", 0.0, 0.0, 0.0673], ["N", 0.1667, 0.3333, 0.0673], ["N", 0.3333, 0.6667, 0.0673], ["N", 0.3333, 0.1667, 0.0673], ["N", 0.5, 0.5, 0.0673], ["N", 0.6667, 0.8333, 0.0673], ["N", 0.5, 0.0, 0.0673], ["N", 0.6667, 0.3333, 0.0673], ["N", 0.8333, 0.6667, 0.0673], ["N", 0.8333, 0.1667, 0.0673], ["Ga", 0.0, 0.5, 0.108], ["Ga", 0.1667, 0.8333, 0.108], ["Ga", 0.0, 0.0, 0.108], ["Ga", 0.1667, 0.3333, 0.108], ["Ga", 0.3333, 0.6667, 0.108], ["Ga", 0.3333, 0.1667, 0.108], ["Ga", 0.5, 0.5, 0.108], ["Ga", 0.6667, 0.8333, 0.108], ["Ga", 0.5, 0.0, 0.108], ["Ga", 0.6667, 0.3333, 0.108], ["Ga", 0.8333, 0.6667, 0.108], ["Ga", 0.8333, 0.1667, 0.108], ["N", 0.1667, 0.6667, 0.1213], ["N", 0.3333, 1.0, 0.1213], ["N", 0.1667, 0.1667, 0.1213], ["N", 0.3333, 0.5, 0.1213], ["N", 0.5, 0.8333, 0.1213], ["N", 0.5, 0.3333, 0.1213], ["N", 0.6667, 0.6667, 0.1213], ["N", 0.8333, 1.0, 0.1213], ["N", 0.6667, 0.1667, 0.1213], ["N", 0.8333, 0.5, 0.1213], ["N", 0.0, 0.8333, 0.1213], ["N", 1.0, 0.3333, 0.1213], ["Ga", 0.1667, 0.6667, 0.162], ["Ga", 0.3333, 1.0, 0.162], ["Ga", 0.1667, 0.1667, 0.162], ["Ga", 0.3333, 0.5, 0.162], ["Ga", 0.5, 0.8333, 0.162], ["Ga", 0.5, 0.3333, 0.162], ["Ga", 0.6667, 0.6667, 0.162], ["Ga", 0.8333, 1.0, 0.162], ["Ga", 0.6667, 0.1667, 0.162], ["Ga", 0.8333, 0.5, 0.162], ["Ga", 0.0, 0.8333, 0.162], ["Ga", 1.0, 0.3333, 0.162], ["N", 0.0, 0.5, 0.1753], ["N", 0.1667, 0.8333, 0.1753], ["N", 0.0, 0.0, 0.1753], ["N", 0.1667, 0.3333, 0.1753], ["N", 0.3333, 0.6667, 0.1753], ["N", 0.3333, 0.1667, 0.1753], ["N", 0.5, 0.5, 0.1753], ["N", 0.6667, 0.8333, 0.1753], ["N", 0.5, 0.0, 0.1753], ["N", 0.6667, 0.3333, 0.1753], ["N", 0.8333, 0.6667, 0.1753], ["N", 0.8333, 0.1667, 0.1753], ["Ga", 0.0, 0.5, 0.216], ["Ga", 0.1667, 0.8333, 0.216], ["Ga", 0.0, 0.0, 0.216], ["Ga", 0.1667, 0.3333, 0.216], ["Ga", 0.3333, 0.6667, 0.216], ["Ga", 0.3333, 0.1667, 0.216], ["Ga", 0.5, 0.5, 0.216], ["Ga", 0.6667, 0.8333, 0.216], ["Ga", 0.5, 0.0, 0.216], ["Ga", 0.6667, 0.3333, 0.216], ["Ga", 0.8333, 0.6667, 0.216], ["Ga", 0.8333, 0.1667, 0.216], ["N", 0.1667, 0.6667, 0.2293], ["N", 0.3333, 1.0, 0.2293], ["N", 0.1667, 0.1667, 0.2293], ["N", 0.3333, 0.5, 0.2293], ["N", 0.5, 0.8333, 0.2293], ["N", 0.5, 0.3333, 0.2293], ["N", 0.6667, 0.6667, 0.2293], ["N", 0.8333, 1.0, 0.2293], ["N", 0.6667, 0.1667, 0.2293], ["N", 0.8333, 0.5, 0.2293], ["N", 0.0, 0.8333, 0.2293], ["N", 1.0, 0.3333, 0.2293], ["H", 0.3333, 1.0, 0.2505], ["H", 0.1667, 0.1667, 0.2505], ["H", 0.3333, 0.5, 0.2505], ["H", 0.5, 0.8333, 0.2505], ["H", 0.6667, 0.6667, 0.2505], ["H", 0.6667, 0.1667, 0.2505], ["H", 0.8333, 0.5, 0.2505], ["H", 0.0, 0.8333, 0.2505], ["H", 1.0, 0.3333, 0.2505], ["O", 0.5183, 0.738, 0.66], ["O", 0.5716, 0.515, 0.9637], ["O", 0.5128, 0.9906, 0.7223], ["Al", 0.1649, 0.7219, 0.729], ["O", 0.0186, 0.7617, 0.7482], ["O", 0.9507, 0.112, 0.6721], ["O", 0.2402, 0.4717, 0.6675], ["O", 0.0674, 0.4038, 0.812], ["Si", 0.0365, 0.1765, 0.9448], ["O", 0.2974, 0.4434, 0.7203], ["O", 0.9397, 0.6732, 0.871], ["O", 0.6092, 0.1998, 0.7661], ["Al", 0.9992, 0.8613, 0.9488], ["O", 0.9144, 0.2179, 0.9453], ["Si", 0.8215, 0.6657, 0.6473], ["Si", 0.1079, 0.3931, 0.7802], ["O", 0.8811, 0.5666, 0.6593], ["O", 0.6289, 0.762, 0.942], ["O", 0.7539, 0.6266, 0.7098], ["O", 0.8254, 0.3913, 0.922], ["O", 0.4427, 0.8806, 0.8657], ["O", 0.7241, 0.6045, 0.9173], ["O", 0.2989, 0.1628, 0.6221], ["O", 0.1754, 0.1273, 0.8192], ["O", 0.4529, 0.1648, 0.9667], ["Si", 0.6923, 0.8478, 0.7366], ["O", 0.2179, 0.1522, 0.717], ["Al", 0.5433, 0.9067, 0.6552], ["O", 0.4695, 0.8583, 0.9202], ["O", 0.8906, 0.7377, 0.7958], ["O", 0.8331, 0.7285, 0.963], ["Al", 0.5321, 0.2401, 0.8788], ["O", 0.0176, 0.8858, 0.9131], ["O", 0.598, 0.9428, 0.9703], ["O", 0.0033, 0.5978, 0.7134], ["O", 0.7623, 0.9129, 0.7075], ["O", 0.3973, 0.8886, 0.6719], ["Si", 0.1926, 0.472, 0.6984], ["Al", 0.3593, 0.6176, 0.74], ["O", 0.0137, 0.9002, 0.7063], ["Al", 0.2499, 0.0679, 0.8434], ["O", 0.5203, 0.3855, 0.7307], ["O", 0.2485, 0.6272, 0.7128], ["Al", 0.8476, 0.1925, 0.6867], ["O", 0.2627, 0.1185, 0.9223], ["Si", 0.0592, 0.5381, 0.8245], ["O", 0.8478, 0.1539, 0.6199], ["Si", 0.5127, 0.8109, 0.948], ["O", 0.3821, 0.3318, 0.6728], ["Al", 0.0985, 0.8292, 0.8771], ["O", 0.7646, 0.2789, 0.9722], ["O", 0.0751, 0.9943, 0.7731], ["Si", 0.8942, 0.4498, 0.6408], ["O", 0.2364, 0.8933, 0.7111], ["Al", 0.9186, 0.404, 0.7277], ["O", 0.1618, 0.0223, 0.6664], ["O", 0.8762, 0.8148, 0.6612], ["Si", 0.2663, 0.6973, 0.7863], ["Al", 0.989, 0.154, 0.6362], ["O", 0.688, 0.0643, 0.6681], ["O", 0.6523, 0.499, 0.7839], ["Si", 0.7225, 0.6356, 0.8041], ["O", 0.9914, 0.0204, 0.9607], ["Al", 0.3074, 0.7998, 0.8421], ["Si", 0.6788, 0.647, 0.9453], ["Si", 0.959, 0.8342, 0.769], ["O", 0.0516, 0.1459, 0.9123], ["Al", 0.4932, 0.2529, 0.6673], ["O", 0.7698, 0.3532, 0.6174], ["O", 0.4786, 0.0824, 0.9019], ["Si", 0.1675, 0.0162, 0.6332], ["Al", 0.6304, 0.363, 0.7632], ["O", 0.1349, 0.8563, 0.964], ["Al", 0.9319, 0.7117, 0.7153], ["O", 0.0159, 0.4877, 0.9619], ["O", 0.0247, 0.0227, 0.6213], ["O", 0.8989, 0.487, 0.8321], ["O", 0.8612, 0.6731, 0.6155], ["O", 0.9056, 0.0419, 0.8019], ["Al", 0.7549, 0.9083, 0.7887], ["O", 0.7925, 0.2125, 0.7207], ["O", 0.2702, 0.5461, 0.7746], ["Si", 0.4017, 0.909, 0.8961], ["O", 0.6597, 0.7412, 0.802], ["O", 0.3786, 0.6888, 0.9635], ["Al", 0.3049, 0.3911, 0.6466], ["O", 0.027, 0.3689, 0.7025], ["O", 0.133, 0.0189, 0.8726], ["O", 0.8577, 0.3158, 0.6605], ["O", 0.6422, 0.3678, 0.6858], ["O", 0.393, 0.1114, 0.6917], ["Si", 0.1894, 0.0152, 0.7], ["Al", 0.6942, 0.1717, 0.6383], ["Si", 0.8233, 0.5452, 0.8532], ["O", 0.815, 0.8371, 0.7561], ["O", 0.7244, 0.5867, 0.8355], ["O", 0.2928, 0.7594, 0.755], ["O", 0.7658, 0.4303, 0.7362], ["Al", 0.3551, 0.3218, 0.7117], ["O", 0.1742, 0.6238, 0.8474], ["Al", 0.7181, 0.4503, 0.9097], ["O", 0.1245, 0.2567, 0.7776], ["Si", 0.5725, 0.6643, 0.6392], ["O", 0.5668, 0.9868, 0.6209], ["O", 0.2069, 0.8871, 0.8431], ["Si", 0.406, 0.9732, 0.6989], ["Si", 0.1223, 0.0515, 0.9051], ["O", 0.6518, 0.5859, 0.6514], ["O", 0.42, 0.1865, 0.852], ["O", 0.7105, 0.4098, 0.8727], ["O", 0.2344, 0.84, 0.8978], ["Si", 0.6716, 0.4585, 0.7128], ["O", 0.1678, 0.2944, 0.9615], ["O", 0.6886, 0.966, 0.7589], ["Si", 0.0714, 0.1088, 0.7949], ["O", 0.5401, 0.3204, 0.9118], ["O", 0.1659, 0.8818, 0.6207], ["Al", 0.4308, 0.1667, 0.931], ["O", 0.4404, 0.5206, 0.6228], ["Si", 0.8865, 0.352, 0.9482], ["Al", 0.8985, 0.9378, 0.6855], ["O", 0.1071, 0.6394, 0.7961], ["O", 0.1521, 0.3021, 0.6241], ["O", 0.6678, 0.7837, 0.6174], ["O", 0.5392, 0.713, 0.7374], ["O", 0.0102, 0.4087, 0.7577], ["O", 0.376, 0.7932, 0.8087], ["O", 0.5466, 0.194, 0.6404], ["Al", 0.6498, 0.1027, 0.7439], ["O", 0.0339, 0.5171, 0.622]]}, "definitions": "The barrier for holes is the channel's valence edge less the insulator's, and that for electrons is the insulator's conduction edge less the channel's. By our own rule, the glass's valence edge passes over one filled level for every 20 anions, which in oxides usually puts it 0.2 to 0.7 eV under the highest, and with nitrogen can put it further. Its conduction edge passes over up to as many empty levels that are spread over fewer than ten atoms.", "run_times": ["r²SCAN and HSE06 on the channel's crystal (4 atoms): 11 s on 16 vCPUs (Intel Xeon).", "melt, quench and vibrations of the glass with PET-MAD, 6 runs (121 atoms): 1,973 to 2,787 s each on 4 vCPUs (AMD EPYC).", "r²SCAN relaxation of the glass in the DFT code, 6 runs (121 atoms): 88 to 274 s each on 16 vCPUs (AMD EPYC).", "levels of the glass in the DFT code, once with HSE06 and twice with dielectric-dependent PBE0, 6 runs (121 atoms): 221 to 248 s each on 16 vCPUs (AMD EPYC).", "melt and quench of the insulator on the channel with PET-MAD, 10 runs (298 atoms): 696 to 2,101 s each on 16 vCPUs (AMD EPYC, Intel Xeon).", "r²SCAN relaxation of the stack in the DFT code, 10 runs (388 atoms): 343 to 604 s each on 16 vCPUs (AMD EPYC, Intel Xeon)."]}